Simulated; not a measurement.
{"formula": "LaNi2Au", "space_group": "Pmma", "property": "Mössbauer parameters", "of": {"nucleus": "197Au"}, "method": {"name": "r²SCAN", "program": "dft", "known_error": "Those of linear gold(I) were 11 to 38% too small, and those of square-planar gold(III) up to 1.9 mm/s off, most of all where the measured one is near zero."}, "notes": ["Spin–orbit coupling is left out, which can move the gradients at and beside Au. In our tests it moved some heavy elements' by next to nothing, and Bi's in Bi₂Se₃ by over half.", "The line was fitted to shifts from −1.47 to +2.45 mm/s, so one outside that range may be further off."], "structure": {"cell": {"a": 4.967, "b": 4.069, "c": 7.057}, "sites": [["La", "2e", 0.25, 0, 0.2971], ["Ni", "2b", 0, 0.5, 0], ["Ni", "2e", 0.25, 0, 0.9178], ["Au", "2f", 0.25, 0.5, 0.6634]], "relaxed_in": "r²SCAN", "starting_structure": "a guess, made by putting other elements into another crystal's structure, and relaxing or resizing it with learned potentials"}, "values": {"sites": {"Au": {"isomer_shift_mm_per_s": null, "quadrupole_splitting_mm_per_s": -2.64, "Vzz_1e21_V_per_m2": -24.7, "asymmetry": 0.22, "Vzz_axis": "along c"}}}, "ground_state": {"method": "r²SCAN", "program": "dft", "energy_above_hull_meV_per_atom": 0, "magnetic_order": "none"}, "notes_on_the_results": {"notes": ["The parameters are for atoms at rest. Velocities are for the γ ray of 77.3 keV. The splitting has the sign of eQVzz, for the ground level's tabulated quadrupole moment Q of +547 mb (Stone, IAEA, INDC(NDS)-0833, 2021).", "At Au the isomer shift comes out as +5.45 mm/s.", "By Löwdin's projections in the DFT code, Au's d orbitals hold 9.62 electrons, and dxy + dx²−y² − (dxz + dyz)/2 − dz² is 0.00, with z along the axis of Vzz. These counts move charge from anions to cations, so they compare only between sites with like neighbours, and to about 0.03 electron. A positive imbalance makes Vzz more positive, but uneven p orbitals, which aren't counted, often outweigh it.", "The isomer shift is against a source in Pt, from the density at the nucleus by a straight line that is fitted to the measured shifts of 12 sites. It misses those by nearly a fifth of their range, so the shift isn't given as a value."]}, "run_times": {"this_property": ["r²SCAN single point with electric field gradients (8 atoms, 2,688 k-points): 3.4 min on 4 vCPUs (Intel Xeon).", "r²SCAN single point with electric field gradients on a coarser k-mesh as a check (8 atoms, 1,344 k-points): 1.8 min on 4 vCPUs (Intel Xeon).", "r²SCAN single point (8 atoms, 630 k-points): 45 s on 4 vCPUs (AMD EPYC).", "Together these used 24 vCPU-minutes."]}}